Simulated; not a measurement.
{"material": "amorphous SiO₂/largely crystalline HfO₂ with an oxide layer of 75% Ca and 25% W", "family": "dipole layers between amorphous silica and largely crystalline hafnia", "design": {"dopant": "W", "codopant": "Ca", "share": 75}, "added_cations_1e14_per_cm2": {"Ca": 5.44, "W": 1.81}, "method": "Learned potentials made this structure. NEP89 quenched the two films, and PET-MAD relaxed them, and then, with every mass set to 25 u, melted the middle of the stack at 5000 K, held it at 3200 K for 4.5 ps, cooled it to 1400 K in 9 ps and then to 100 K, and relaxed it. r²SCAN at 500 eV (PAW, Γ point, dipole correction) then relaxed it for up to 12 steps, towards 0.12 eV/Å. Atoms tagged 0 stayed where the potentials put them, and those tagged 2 moved as one body. The undoped stacks' and crystalline oxides' values were calculated beforehand in the DFT code, with the same PAW files. A threshold shift is the vacuum step of a blank, which is the same stack with a layer of HfO₂, less this stack's.", "check_against_measurements": "This method missed its check: for six elements, differences between mean shifts were 0.32 V off, where 0.25 was allowed and predicting no change gives 0.44. That supports a large change's direction, and not its size. The other quantities are unchecked. No measured shift was compared for Ca. No measured shift was compared for W.", "limits": "There is no silicon channel, gate metal or fixed charge, and the layer was put at the interface by hand. The potentials have no explicit long-range electrostatics. PET-MAD's energies favour large dipoles more than r²SCAN's do, so it probably exaggerates differences between layers. The slab's free faces can set its gap. The melt's height is fixed by an assumed volume for each oxide, which the added thickness mostly repeats.", "note": "This is one small glass. Its step scatters from glass to glass by 0.6 to 1.2 V, depending on the layer, so only the mean of many is a prediction. A state's shares are as the DFT code divides it among the atoms, and another division would give other shares.", "zero_of_the_shifts": "The blank only adds HfO₂ to HfO₂, which should shift nothing, yet its vacuum step lies 0.26 ± 0.05 V from that of the stack with no layer, for an unknown cause. So the zero of these shifts is unsure by about that much, and those from the blank were mostly more negative than the measured ones.", "threshold_shift_of_all_cells_V": {"mean": -0.67, "standard_error": 0.084, "cells": 128, "mean_from_the_stack_with_no_layer": -0.406}, "r2SCAN": {"vacuum_step_hafnia_less_silica_eV": -1.471, "slab_gap_eV": 2.844, "highest_filled_state_shares": {"O": 0.93, "Si": 0.03, "Hf": 0.0, "W": 0.0, "Ca": 0.03}, "lowest_empty_state_shares": {"O": 0.37, "Si": 0.01, "Hf": 0.06, "W": 0.55, "Ca": 0.01}, "threshold_shift_V": 0.521, "largest_force_left_eV_per_angstrom": 0.061, "dopants": {"Ca": {"effective_coordination_number": 4.68, "oxygen_bond_angstrom": 2.371, "share_of_its_oxygens_on_Si": 0.38, "share_of_its_oxygens_on_Hf": 0.52}, "W": {"effective_coordination_number": 4.2, "oxygen_bond_angstrom": 1.819, "share_of_its_oxygens_on_Si": 0.22, "share_of_its_oxygens_on_Hf": 0.44}}, "Si_O_Si_bridges": 44, "oxygens_on_one_Si": 8, "O_O_bonds": 0}, "structure_from_the_learned_potentials": {"cell_angstrom": [10.5, 10.5, 29.0], "elements": "O O O O Si O O Si O O O Si O O Si O O Si O O O O O O O O O O Si O Si O Si O O Si O Si O O O O Si O Si O O Si O O Si Si Si O O Si O O O O O Si Si O Si Si O Si Si Si O O O O O O O O O O Hf Hf Hf Hf Hf O Hf O O Hf Hf O O O O O O O O Hf O O O Hf Hf O Hf O O Hf Hf O Hf O O Hf O O O O O O Hf O O Hf Hf Hf O O Hf Hf Hf O Hf O O O O O O O O O O O W O O Ca O O Ca O O O O Ca O Ca O W Ca Ca", "tags": "01000010101100001000110010110110011101110110101010101000111111100011011021212121222121112212122222112212122111122221211112211211211122221111122111111111111111111111", "positions_angstrom": [[1.927, 1.31, 7.543], [7.73, 8.853, 12.382], [3.949, 4.829, 5.772], [0.362, 1.265, 5.422], [1.901, 1.433, 5.91], [4.692, 8.739, 5.288], [6.884, 5.389, 12.619], [2.369, 4.428, 5.902], [1.297, 1.078, 12.489], [0.579, 6.617, 7.346], [0.216, 6.641, 11.764], [5.64, 5.102, 11.695], [9.398, 4.539, 7.123], [5.057, 4.369, 7.972], [8.849, 8.543, 5.967], [2.846, 0.21, 5.396], [0.701, 9.13, 11.872], [0.757, 1.27, 8.659], [10.086, 7.746, 5.246], [2.122, 8.178, 5.767], [9.307, 0.432, 11.636], [1.337, 6.099, 14.208], [7.41, 8.107, 5.335], [7.438, 3.297, 8.348], [5.402, 2.26, 9.525], [5.612, 6.641, 6.581], [4.611, 7.699, 9.142], [2.967, 5.271, 9.535], [5.364, 5.053, 6.542], [9.62, 5.039, 13.311], [3.522, 2.862, 12.147], [6.166, 9.104, 7.406], [8.04, 3.655, 6.871], [2.289, 3.677, 11.41], [0.366, 4.991, 9.501], [8.857, 8.046, 9.159], [9.86, 1.13, 7.855], [0.417, 0.169, 11.496], [4.105, 1.453, 11.528], [1.175, 2.702, 9.402], [2.357, 2.89, 5.348], [8.112, 9.376, 9.832], [8.063, 8.321, 13.9], [6.804, 4.389, 6.06], [1.792, 4.14, 9.896], [1.598, 4.3, 7.357], [2.386, 7.601, 10.524], [5.981, 8.136, 6.098], [6.73, 0.648, 11.331], [1.528, 5.65, 5.147], [5.352, 1.034, 10.569], [9.491, 1.085, 6.268], [6.031, 3.643, 9.039], [8.904, 10.156, 5.816], [3.611, 9.394, 7.594], [0.962, 7.053, 5.828], [4.774, 3.865, 12.305], [10.441, 8.113, 9.591], [8.209, 6.694, 9.624], [0.808, 0.27, 9.901], [6.358, 4.561, 10.31], [7.972, 10.054, 11.3], [3.662, 6.729, 10.064], [8.875, 8.168, 7.542], [4.966, 9.235, 8.485], [0.256, 5.11, 7.861], [4.611, 6.29, 11.313], [0.011, 6.414, 13.41], [3.306, 9.262, 5.994], [0.842, 7.864, 10.893], [5.013, 10.252, 9.679], [8.444, 2.309, 6.048], [2.504, 6.743, 23.791], [2.538, 5.691, 20.146], [2.5, 1.494, 23.794], [4.355, 5.859, 17.972], [6.002, 9.183, 23.85], [9.451, 5.666, 20.266], [4.249, 1.533, 21.84], [3.903, 0.603, 15.164], [9.502, 5.372, 22.319], [4.252, 2.786, 23.424], [0.753, 8.035, 23.421], [6.049, 4.662, 18.097], [7.751, 8.036, 23.421], [0.879, 8.409, 18.076], [9.732, 9.535, 18.405], [9.431, 0.369, 19.968], [7.751, 1.536, 21.839], [0.752, 2.785, 23.422], [0.741, 1.828, 19.752], [2.502, 9.184, 23.853], [0.236, 2.975, 18.112], [0.753, 4.257, 22.033], [0.748, 1.534, 21.838], [2.502, 3.935, 23.851], [9.5, 6.74, 23.792], [7.749, 6.785, 21.837], [7.598, 3.322, 18.562], [0.515, 1.857, 16.409], [6.0, 6.742, 23.791], [9.502, 3.931, 23.845], [2.196, 2.958, 16.206], [2.504, 0.122, 22.325], [5.875, 9.682, 18.508], [6.002, 1.493, 23.794], [6.002, 5.372, 22.32], [6.12, 9.608, 16.41], [9.618, 8.132, 19.926], [7.785, 7.157, 19.713], [4.088, 1.78, 19.722], [7.751, 9.509, 22.034], [6.002, 0.122, 22.324], [9.502, 9.18, 23.845], [6.002, 3.934, 23.848], [7.848, 1.724, 19.729], [4.25, 6.783, 21.834], [4.224, 8.424, 18.009], [5.961, 8.197, 19.913], [2.479, 0.356, 20.218], [5.992, 5.618, 20.099], [4.252, 4.256, 22.034], [4.251, 8.034, 23.421], [6.832, 1.743, 15.404], [9.907, 3.004, 15.397], [7.752, 2.786, 23.422], [2.55, 9.577, 18.571], [4.236, 6.938, 19.675], [4.252, 9.507, 22.035], [2.42, 2.878, 19.747], [9.403, 4.428, 18.712], [0.832, 6.938, 19.686], [9.503, 0.122, 22.322], [0.756, 9.508, 22.035], [2.502, 5.371, 22.321], [7.751, 4.258, 22.032], [4.148, 0.418, 18.265], [4.805, 3.091, 18.391], [6.005, 0.638, 20.175], [0.499, 5.623, 18.224], [7.18, 0.767, 17.998], [9.502, 1.49, 23.794], [0.751, 6.783, 21.837], [2.555, 8.186, 19.979], [0.954, 0.462, 18.19], [5.973, 4.782, 16.124], [7.492, 0.294, 16.096], [2.96, 9.414, 13.365], [7.018, 7.37, 14.656], [1.078, 3.896, 14.144], [9.495, 2.924, 20.2], [1.187, 0.29, 15.176], [8.72, 5.297, 11.129], [7.836, 8.734, 18.276], [9.282, 0.338, 16.77], [3.057, 2.488, 13.644], [9.529, 7.622, 13.945], [7.752, 5.004, 14.62], [8.128, 9.782, 14.693], [2.413, 4.385, 18.046], [7.873, 5.85, 18.155], [2.55, 0.443, 14.007], [5.241, 7.218, 15.996], [4.466, 2.62, 15.779]]}, "structure_after_r2SCAN": {"cell_angstrom": [10.5, 10.5, 29.0], "elements": "O O O O Si O O Si O O O Si O O Si O O Si O O O O O O O O O O Si O Si O Si O O Si O Si O O O O Si O Si O O Si O O Si Si Si O O Si O O O O O Si Si O Si Si O Si Si Si O O O O O O O O O O Hf Hf Hf Hf Hf O Hf O O Hf Hf O O O O O O O O Hf O O O Hf Hf O Hf O O Hf Hf O Hf O O Hf O O O O O O Hf O O Hf Hf Hf O O Hf Hf Hf O Hf O O O O O O O O O O O W O O Ca O O Ca O O O O Ca O Ca O W Ca Ca", "tags": "01000010101100001000110010110110011101110110101010101000111111100011011021212121222121112212122222112212122111122221211112211211211122221111122111111111111111111111", "positions_angstrom": [[1.927, 1.31, 7.543], [7.644, 8.937, 12.344], [3.949, 4.829, 5.772], [0.362, 1.265, 5.422], [1.901, 1.433, 5.91], [4.692, 8.739, 5.288], [6.78, 5.48, 12.618], [2.369, 4.428, 5.902], [1.242, 1.095, 12.558], [0.579, 6.617, 7.346], [0.113, 6.734, 11.817], [5.574, 5.13, 11.672], [9.398, 4.539, 7.123], [5.057, 4.369, 7.972], [8.849, 8.543, 5.967], [2.846, 0.21, 5.396], [0.73, 9.168, 11.882], [0.757, 1.27, 8.659], [10.086, 7.746, 5.246], [2.122, 8.178, 5.767], [9.287, 0.458, 11.625], [1.196, 6.289, 14.267], [7.41, 8.107, 5.335], [7.438, 3.297, 8.348], [5.353, 2.296, 9.53], [5.612, 6.641, 6.581], [4.586, 7.712, 9.149], [2.954, 5.281, 9.488], [5.364, 5.053, 6.542], [9.438, 5.292, 13.423], [3.462, 2.904, 12.145], [6.166, 9.104, 7.406], [8.04, 3.655, 6.871], [2.244, 3.721, 11.385], [0.357, 5.014, 9.5], [8.818, 8.089, 9.161], [9.86, 1.13, 7.855], [0.4, 0.194, 11.519], [4.045, 1.48, 11.542], [1.167, 2.721, 9.372], [2.357, 2.89, 5.348], [8.073, 9.437, 9.798], [7.936, 8.524, 13.902], [6.804, 4.389, 6.06], [1.775, 4.16, 9.863], [1.598, 4.3, 7.357], [2.321, 7.582, 10.506], [5.981, 8.136, 6.098], [6.699, 0.722, 11.303], [1.528, 5.65, 5.147], [5.296, 1.066, 10.566], [9.491, 1.085, 6.268], [6.03, 3.654, 9.04], [8.904, 10.156, 5.816], [3.611, 9.394, 7.594], [0.962, 7.053, 5.828], [4.736, 3.878, 12.28], [10.395, 8.168, 9.609], [8.16, 6.748, 9.641], [0.817, 0.312, 9.934], [6.333, 4.587, 10.311], [7.929, 10.12, 11.261], [3.614, 6.74, 10.041], [8.875, 8.168, 7.542], [4.966, 9.235, 8.485], [0.256, 5.11, 7.861], [4.526, 6.3, 11.312], [-0.131, 6.632, 13.484], [3.306, 9.262, 5.994], [0.796, 7.896, 10.904], [4.982, 10.274, 9.671], [8.444, 2.309, 6.048], [2.201, 7.186, 23.771], [2.257, 6.102, 20.117], [2.197, 1.937, 23.774], [4.098, 6.276, 17.928], [5.698, 9.626, 23.829], [9.145, 6.075, 20.244], [3.946, 1.976, 21.819], [3.899, 0.866, 15.125], [9.199, 5.815, 22.299], [3.949, 3.23, 23.404], [0.45, 8.478, 23.401], [5.755, 5.053, 18.067], [7.448, 8.479, 23.401], [0.585, 8.771, 18.082], [9.444, 9.9, 18.425], [9.133, 0.775, 19.96], [7.448, 1.979, 21.819], [0.449, 3.228, 23.402], [0.426, 2.235, 19.717], [2.199, 9.627, 23.833], [-0.162, 3.29, 18.009], [0.45, 4.7, 22.013], [0.445, 1.978, 21.817], [2.199, 4.378, 23.831], [9.198, 7.183, 23.771], [7.446, 7.229, 21.816], [7.282, 3.706, 18.565], [0.336, 2.12, 16.382], [5.697, 7.185, 23.771], [9.199, 4.374, 23.824], [1.988, 3.258, 16.191], [2.201, 0.565, 22.304], [5.586, 10.082, 18.478], [5.698, 1.936, 23.774], [5.699, 5.815, 22.3], [5.898, 9.91, 16.395], [9.327, 8.525, 19.936], [7.485, 7.548, 19.691], [3.773, 2.179, 19.692], [7.448, 9.952, 22.013], [5.699, 0.565, 22.304], [9.199, 9.623, 23.825], [5.699, 4.377, 23.828], [7.546, 2.105, 19.695], [3.947, 7.226, 21.814], [3.935, 8.83, 18.004], [5.668, 8.627, 19.901], [2.188, 0.773, 20.198], [5.698, 6.044, 20.079], [3.948, 4.7, 22.014], [3.948, 8.477, 23.401], [6.682, 2.041, 15.353], [9.793, 3.047, 15.142], [7.449, 3.23, 23.402], [2.256, 9.959, 18.554], [3.952, 7.353, 19.646], [3.949, 9.95, 22.015], [2.096, 3.28, 19.652], [9.098, 4.807, 18.706], [0.542, 7.322, 19.663], [9.2, 0.565, 22.302], [0.453, 9.951, 22.015], [2.199, 5.815, 22.301], [7.448, 4.701, 22.012], [3.849, 0.827, 18.229], [4.508, 3.498, 18.385], [5.706, 1.062, 20.135], [0.214, 5.968, 18.226], [6.968, 1.112, 17.95], [9.199, 1.933, 23.774], [0.448, 7.226, 21.817], [2.264, 8.596, 19.974], [0.645, 0.818, 18.212], [5.694, 5.063, 16.098], [7.294, 0.566, 16.038], [2.868, 9.471, 13.605], [6.893, 7.566, 14.653], [0.956, 4.077, 14.053], [9.203, 3.338, 20.187], [1.203, 0.461, 15.382], [8.644, 5.395, 11.199], [7.552, 9.091, 18.273], [9.06, 0.595, 16.699], [2.929, 2.629, 13.637], [9.438, 7.895, 13.988], [7.532, 5.198, 14.648], [7.879, 10.02, 14.633], [2.159, 4.792, 17.967], [7.58, 6.228, 18.127], [2.474, 0.561, 14.102], [5.039, 7.598, 15.912], [4.274, 2.936, 15.779]]}, "run_times": ["melt and quench of 2 cells with the learned potential PET-MAD, 64 runs (164 atoms): 2,000 to 4,723 s each on 4 vCPUs (AMD EPYC, Intel Xeon).", "r²SCAN relaxation, 128 runs (164 atoms): 108 to 701 s each on 16 vCPUs (AMD EPYC, Intel Xeon).", "HSE06 single point, 4 runs (164 atoms): 412 to 460 s each on 16 vCPUs (AMD EPYC)."]}